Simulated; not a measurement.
{"formula": "Bi2ZnPdO6", "space_group": "R3", "property": "infrared spectrum", "method": {"name": "r²SCAN, from the harmonic vibrations at Γ and the Born charges", "program": "dft", "known_error": "In our tests of r²SCAN on 200 measured infrared and Raman lines of 41 crystals, half of the frequencies were within 1.6% and nine in ten within 7%, soft ones worst, but no intensity was compared with a measurement."}, "notes": ["By symmetry, the optical modes are 9A + 9E, seen in both Raman and infrared spectra.", "Only a few kinds of bond are examined in naming a mode's motion, so it may also stretch others.", "The lines are at their harmonic, transverse frequencies. Stability away from Γ wasn't calculated. Intensities are areas, averaged over directions and for a mole of the formula as it's written. A relative one has the largest as 100. Brackets give the direction of the field that is absorbed. Only the main shares of the kinetic energy are given.", "r²SCAN can greatly overstate the polar distortion of a salt of Pb or Bi, and the frequencies and the static permittivity may then be well off.", "The values leave out spin–orbit coupling.", "The remaining notes are on the crystal's structure and ground state.", "The gap of an oxide of Zn, Cd, In or tetravalent Sn in r²SCAN is often half the real one."], "caution": "Some of these results are doubtful; see the notes after them.", "structure": {"cell": {"a": 5.636, "c": 13.799}, "sites": [["Bi", "3a", 0, 0, 0], ["Bi", "3a", 0, 0, 0.4944], ["Zn", "3a", 0, 0, 0.226], ["Pd", "3a", 0, 0, 0.7133], ["O", "9b", 0.0989, 0.3493, 0.7865], ["O", "9b", 0.103, 0.7406, 0.2877]], "relaxed_in": "r²SCAN", "starting_structure": "a calculated one from the Alexandria database"}, "values": {"infrared_active_lines": 18, "strongest_line_cm-1": 201, "its_intensity_km_per_mol": 1334, "total_intensity_km_per_mol": 8383, "highest_polar_longitudinal_frequency_cm-1": 617, "lines": [{"frequency_cm-1": 81, "symmetry": "E (⊥ c)", "relative_intensity": 40, "raman_active": true, "kinetic_energy": "Bi 81%"}, {"frequency_cm-1": 108, "symmetry": "A (∥ c)", "relative_intensity": 1, "raman_active": true, "kinetic_energy": "Bi 86%"}, {"frequency_cm-1": 134, "symmetry": "E (⊥ c)", "relative_intensity": 46, "raman_active": true, "kinetic_energy": "Bi 51%, Zn 18%, Pd 16%"}, {"frequency_cm-1": 147, "symmetry": "A (∥ c)", "relative_intensity": 21, "raman_active": true, "kinetic_energy": "Bi 35%, Zn 28%, Pd 19%"}, {"frequency_cm-1": 191, "symmetry": "A (∥ c)", "relative_intensity": 56, "raman_active": true, "kinetic_energy": "Zn 54%, O 19%"}, {"frequency_cm-1": 201, "symmetry": "E (⊥ c)", "relative_intensity": 100, "raman_active": true, "kinetic_energy": "Zn 67%, O 18%"}, {"frequency_cm-1": 247, "symmetry": "E (⊥ c)", "relative_intensity": 6, "raman_active": true, "kinetic_energy": "O 91%"}, {"frequency_cm-1": 256, "symmetry": "A (∥ c)", "relative_intensity": 7, "raman_active": true, "kinetic_energy": "O 90%"}, {"frequency_cm-1": 308, "symmetry": "E (⊥ c)", "relative_intensity": 7, "raman_active": true, "kinetic_energy": "O 93%"}, {"frequency_cm-1": 310, "symmetry": "A (∥ c)", "relative_intensity": 0, "raman_active": true, "kinetic_energy": "O 99%"}, {"frequency_cm-1": 362, "symmetry": "E (⊥ c)", "relative_intensity": 90, "raman_active": true, "kinetic_energy": "O 81%, Pd 18%"}, {"frequency_cm-1": 373, "symmetry": "A (∥ c)", "relative_intensity": 51, "raman_active": true, "kinetic_energy": "O 76%, Pd 23%"}, {"frequency_cm-1": 375, "symmetry": "E (⊥ c)", "relative_intensity": 17, "raman_active": true, "kinetic_energy": "O 93%"}, {"frequency_cm-1": 444, "symmetry": "A (∥ c)", "relative_intensity": 0, "raman_active": true, "kinetic_energy": "O 99%"}, {"frequency_cm-1": 494, "symmetry": "E (⊥ c)", "relative_intensity": 51, "raman_active": true, "kinetic_energy": "O 93%", "motion": "stretches Pd–O"}, {"frequency_cm-1": 531, "symmetry": "A (∥ c)", "relative_intensity": 54, "raman_active": true, "kinetic_energy": "O 84%, Pd 16%", "motion": "stretches Pd–O"}, {"frequency_cm-1": 567, "symmetry": "E (⊥ c)", "relative_intensity": 79, "raman_active": true, "kinetic_energy": "O 92%", "motion": "stretches Pd–O and Zn–O"}, {"frequency_cm-1": 612, "symmetry": "A (∥ c)", "relative_intensity": 3, "raman_active": true, "kinetic_energy": "O 99%", "motion": "stretches Pd–O and Zn–O"}]}, "ground_state": {"method": "r²SCAN", "program": "dft", "energy_above_hull_meV_per_atom": 40, "magnetic_order": "none"}, "notes_on_the_results": {"notes": ["The second strongest line, at 362 cm⁻¹, is 90% as strong as the strongest, so a small error could make them change places.", "The Born charges, as means over directions and each element's atoms, are 4.61 for Bi, 2.97 for Zn, 2.58 for Pd and −2.46 for O. A line's dipole needn't follow from the mean Born charges, since their principal values run from 3.38 to 5.15 for Bi and from −3.16 to −1.46 for O."]}, "run_times": {"this_property": ["r²SCAN DFPT Γ-point phonons, permittivity and Born charges with their ground state (10 atoms, 6×6×6 k-mesh, further k-points of its own for the field's response): 62 s on 16 vCPUs (Intel Xeon)."]}}